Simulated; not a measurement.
{"formula": "SrPdZn2Sn", "space_group": "Imm2", "property": "relaxed structure and formation energy", "method": {"name": "r²SCAN", "program": "dft", "known_error": "On alloys and other crystals with few anions or none in our tests, it missed measured formation enthalpies by 0.05 eV per atom and volumes by 1.5% on average. Its competing phases and elements may have used any of our builds. Put on one zero, their energies agreed within 0.13 meV per atom in nine of ten, but about one magnetic run in fifty ended in another state."}, "notes": ["A learned potential took the relaxation's first steps, and DFT finished it. No distortion of lower symmetry was looked for, except any that an order of spins or orbitals brings, so the crystal may be unstable against one.", "The values with spin–orbit coupling rest on a further run, with no atom moved. All the others leave it out.", "The hull is built from a list of measured and predicted phases of these elements, in the same method. Most of those were relaxed by a learned potential and then loosely by DFT, which in a few left the potential's cell as it was.", "In our tests the cohesive energies of 22 transition metals missed by 0.4 eV per atom on average, and a compound carries its elements' errors in proportion.", "The states at the Fermi level are averaged over about 0.1 eV.", "A label such as Zn1 counts that element's sites, in the structure's order.", "Our list of phases has no other structure of this formula, so none was compared.", "r²SCAN puts grey tin, the reference for Sn, about 0.1 eV per atom too far below white tin, the metal (against the real difference in Mehl et al., arXiv:2010.07168). So a metal's formation energy can be about 0.1 eV too high for each Sn atom, as our fit to measured intermetallics also finds, with a wide scatter. That changes its energy above the hull only where elemental Sn is a competing phase."], "values": {"formation_energy_eV_per_atom": -0.476, "energy_above_hull_meV_per_atom": 134, "cohesive_energy_eV_per_atom": 2.9, "band_gap_eV": 0.0, "states_at_fermi_level_per_eV_per_atom": 0.37, "unenhanced_sommerfeld_coefficient_mJ_per_K2_per_mol_of_atoms": 0.86, "density_g_per_cm3": 6.7, "volume_Å3_per_atom": 21.97, "magnetic_order": "none", "formation_energy_with_spin_orbit_eV_per_atom": -0.474, "band_gap_with_spin_orbit_eV": 0.0, "states_at_fermi_level_with_spin_orbit_per_eV_per_atom": 0.37, "dimensions_of_bonding": 3, "is_polar": true, "nearest_neighbours_Å": {"Zn–Zn": 2.54, "Pd–Zn": 2.56, "Pd–Sn": 2.66, "Sr–Zn": 3.37}, "neighbours": {"Sr": "9 Zn at 3.37 to 3.70 Å, 4 Pd (2 at 3.45 and 2 at 3.46 Å) and 4 Sn at 3.51 Å [1 more Sn at 3.86 Å]", "Pd": "2 Zn at 2.56 Å, 2 Sn at 2.66 Å and 4 Sr (2 at 3.45 and 2 at 3.46 Å) [4 more Zn at 3.27 Å]", "Zn1": "2 Zn at 2.54 Å, 2 Pd at 2.56 Å, 1 Sn at 2.72 Å and 5 Sr (4 at 3.57 and 1 at 3.70 Å)", "Zn2": "2 Zn at 2.54 Å, 2 Sn at 2.68 Å, 4 Pd at 3.27 Å and 4 Sr (2 at 3.37 and 2 at 3.54 Å)", "Sn": "2 Pd at 2.66 Å, 3 Zn (2 at 2.68 and 1 at 2.72 Å) and 4 Sr at 3.51 Å [1 more Sr at 3.86 Å]"}, "lowest_mixture_of_other_formulas": [{"formula": "SrZnSn", "space_group": "P6_3/mmc", "share_of_atoms": 0.6, "formation_energy_eV_per_atom": -0.62, "structure_is_from": "the Materials Project"}, {"formula": "PdZn", "space_group": "P4/mmm", "share_of_atoms": 0.4, "formation_energy_eV_per_atom": -0.596, "structure_is_from": "the Materials Project"}], "energy_above_that_mixture_meV_per_atom": 134}, "structure": {"cell": {"a": 4.594, "b": 4.653, "c": 10.28}, "sites": [["Sr", "2a", 0, 0, 0], ["Pd", "2b", 0, 0.5, 0.2496], ["Zn", "2a", 0, 0, 0.6399], ["Zn", "2b", 0, 0.5, 0.7403], ["Sn", "2a", 0, 0, 0.3752]], "relaxed_in": "r²SCAN", "before_relaxation": {"source": "a calculated one from the Alexandria database", "space_group": "Imm2", "cell": {"a": 4.607, "b": 4.652, "c": 10.533}, "sites": [["Sr", "2a", 0, 0, 0], ["Pd", "2b", 0, 0.5, 0.2489], ["Zn", "2a", 0, 0, 0.636], ["Zn", "2b", 0, 0.5, 0.7385], ["Sn", "2a", 0, 0, 0.3759]]}}, "notes_on_the_results": {"notes": ["The formation energy is relative to fcc Sr (ferromagnetic in r²SCAN, unlike the real metal; the moments lower that metal by about 8 meV per Sr atom), fcc Pd (ferromagnetic in r²SCAN, unlike the real metal; the moments lower that metal by about 10 meV per Pd atom), hcp Zn and grey Sn.", "No lower state came from starting with parallel spins."]}, "run_times": {"relaxation_and_ground_state": ["The learned potential PET-MAD, first guess at the structure, which DFT may not use (5 atoms): 12 s on 4 vCPUs (AMD EPYC).", "r²SCAN single point, 5 runs (5 atoms): from 7 s (288 k-points, light settings) to 36 s (864 k-points) on 4 vCPUs, summing to 99 s.", "r²SCAN relaxation (5 atoms, 432 k-points, 6 steps): 24 s on 4 vCPUs (AMD EPYC).", "r²SCAN relaxation (5 atoms, 864 k-points, 4 steps): 7 s on 16 vCPUs (AMD EPYC).", "r²SCAN single point with band energies (5 atoms, 432 k-points, bands at 326 k-points): 66 s on 4 vCPUs (Intel Xeon).", "r²SCAN single point with density of states (5 atoms, 243 k-points, 1,944-point k-mesh for the density of states): 15 s on 4 vCPUs (AMD EPYC).", "r²SCAN+SOC single point with density of states (5 atoms, 243 k-points, 1,944-point k-mesh for the density of states): 40 s on 16 vCPUs (Intel Xeon).", "Together these used 27 vCPU-minutes."]}}